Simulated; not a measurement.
{"formula": "Co0.492Pt0.508", "space_group": "Fm-3m", "property": "random alloy", "of": {"alloy": "Co1-xPtx", "x": 0.508}, "method": {"name": "r²SCAN on a special quasirandom cell of 63 atoms, at 0 K and without the entropy of mixing", "program": "The DFT code, and icet 4.0 for the arrangement", "known_error": "In our tests on eight alloys of two metals, the mixing energy missed the measured or fitted one by 17 meV per atom on average, and by 48 in Cu–Au; but only one of those (Fe–V) had Cr, Fe or Co, and in other tests the formation energies of several compounds of these metals were 100 to 200 meV per atom off."}, "notes": ["The cell's spins were started in the ferromagnetic order that was found for Co. No other start was tried, so a lower state may exist, and a real alloy's spins may be disordered. The mixing energy is taken from each end member's own lowest state, which for Pt has no moments.", "In our tests on metals, r²SCAN made strong magnets' moments 14% too large on average, and gave moments to many that have no magnetic order, which can also shift a mixing energy.", "Spin–orbit coupling is left out, though it is strong on Pt, and can change or remove the moments, and with them the order and any gap.", "The distances are means over each shared site's 12 nearest atoms.", "The formation energy is relative to fcc Pt and ferromagnetic fcc Co (lower in r²SCAN than its usual form).", "r²SCAN puts the magnetic metals Cr, Fe and Co too low in energy beside many of their compounds, so one that has been made can seem unstable, most of all where that element is among its competing phases. In our tests, the formation energies of CoSb, Co₂P, Zr₂Co, HfCo₂, FeGe, FeSi and Cr₃Si lay about 0.1 to 0.2 eV per atom above measured ones, but those of Pt's alloys with Cr or Fe (CrPt₃, FePt, FePt₃ and Fe₃Pt) lay about as far below."], "values": {"mixing_energy_meV_per_atom": -77.6, "interaction_parameter_eV_per_shared_site": -0.311, "formation_energy_eV_per_atom": -0.078, "net_spin_moment_μB_per_atom": 1.16, "mean_sizes_of_spin_moments_in_atomic_spheres_μB": {"Pt": 0.34, "Co": 2.14}, "density_g_per_cm3": 15.86, "volume_Å3_per_atom": 13.41, "volume_above_vegards_law_percent": 3.4, "mean_nearest_neighbour_distances_Å": {"Co–Co": 2.62, "Co–Pt": 2.67, "Pt–Pt": 2.73}}, "structure": {"cell": {"a": 3.772}, "sites": [[{"Co": 0.492, "Pt": 0.508}, "4a", 0, 0, 0]], "relaxed_in": "r²SCAN", "starting_structure": "one between the relaxed Co and Pt, both begun in the structure of Co, which is a measured one from the Crystallography Open Database"}, "ground_state": {"method": "r²SCAN", "program": "dft", "energy_above_hull_meV_per_atom": 62}, "notes_on_the_results": {"notes": ["Among measured and predicted phases the hull is of CoPt2 (I4/mmm) and Co3Pt (P6_3/mmc), and lies 140 meV per atom below the end members in this structure, from which the mixing energy is taken.", "The mixing energy takes the end members on the cell's own k-points, and would be −77.9 meV per atom with them on their usual meshes. In our tests on small cells of metals, the k-points left errors of up to 4 meV per atom in the mixing energy.", "The structure is the supercell's average, in Co's symmetry, and the atoms lie up to 0.20 Å from its sites. A learned potential took the relaxation's first steps, and DFT finished it."]}, "run_times": {"this_property": ["r²SCAN single point, 19 runs: from 1 s (1 atom, 15×15×15 k-mesh, light settings) to 85 s (1 atom, 7,560 k-points, spin-polarised) on 4 vCPUs, summing to 3.5 min.", "r²SCAN single point (63 atoms, 120 k-points, spin-polarised): 3.1 h on 32 vCPUs (AMD EPYC).", "r²SCAN relaxation, 7 runs: from 7 s (1 atom, 18×18×18 k-mesh, 5 steps) to 49 s (2 atoms, 4,000 k-points, spin-polarised, 8 steps) on 4 vCPUs, summing to 2.7 min.", "r²SCAN relaxation, 3 runs (spin-polarised): from 19 s (2 atoms, 10,976 k-points, 5 steps) to 7.8 h (63 atoms, 60 k-points, 3 steps) on 16 vCPUs (AMD EPYC), summing to 7.8 h.", "r²SCAN single point with band energies, 2 runs (1 atom): 2 s (14×14×14 k-mesh, bands at 376 k-points) and 11 s (27×27×27 k-mesh, bands at 515 k-points, spin-polarised) on 4 vCPUs.", "The learned potential PET-MAD, first guess at the structure, which DFT may not use (1 atom): 6 s on 4 vCPUs (AMD EPYC).", "The learned potential PET-OMat, relaxations of the shaken end members, with the choice of their supercell (63 atoms): 24 s on 4 vCPUs (AMD EPYC).", "icet and the learned potential PET-OMat, search for a special quasirandom structure, and its relaxation to start DFT from (63 atoms): 26 s on 4 vCPUs (AMD EPYC).", "r²SCAN relaxation, with its SCF unconverged (63 atoms, 60 k-points, spin-polarised): 3.7 h on 16 vCPUs (AMD EPYC).", "r²SCAN relaxation, out of memory (63 atoms, 60 k-points, spin-polarised): 11 s on 32 vCPUs (AMD EPYC).", "r²SCAN relaxation, unconverged, 2 runs (63 atoms, 60 k-points, spin-polarised, 6 steps): 15 to 19 h each on 16 vCPUs (AMD EPYC).", "Together these used 824 vCPU-hours.", "Its runs, timed or not, include those on its pure end members."]}}